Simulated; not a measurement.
{"title": "A matched pair for the selective deposition of Mo: Mo(NMe₂)₄, with Hacac as the inhibitor, on W(110) and on Si₃N₄", "precursor": "Mo(NMe₂)₄ [tetrakis(dimethylamido)molybdenum]", "inhibitor": "Hacac [acetylacetone (enol)]", "co-reactant": "H₂ [hydrogen]", "series": ["Selective deposition: each precursor, after Hacac [acetylacetone (enol)], on two surfaces. The first is bare W(110), and the second is amorphous Si₃N₄ with 4.3 NH₂ and 4.3 NH per nm²", "Selective deposition: Mo(NMe₂)₄ [tetrakis(dimethylamido)molybdenum], after each inhibitor, on two surfaces. The first is bare W(110), and the second is amorphous Si₃N₄ with 4.3 NH₂ and 4.3 NH per nm²"], "method": "Plane-wave PAW DFT, on periodic slabs. Learned potentials quenched any glass and proposed the poses and paths, and r²SCAN+rVV10 refined the lowest, so it gives the structures, bond lengths and charges. The other functionals' energies are single points on those structures, with hybrids only where the slab has a gap. A lower pose or path may exist, and only a few sorts of first reaction were searched. On a layer those were up to three sorts at what is left of the surface, and one attack on the inhibitor.", "known_errors": "Such calculations failed our test of whether they predict a measured selectivity. A kinetic rule, which we fixed beforehand, turned their energies into a call of growth on one surface, on the other, or with no selectivity. It was right for 22 of 50 published cases (44%), where always saying “no selectivity” is right for 25. Of the 25 selective cases it got 6 and had 3 backwards, and it called 9 of the other 25 selective. Where all the functionals agreed it was right for 19 of 38. On 24 further cases it got 11, as does that same guess. This tests the slabs, the energies and that rule together, and says nothing of any one energy's accuracy. The simpler comparisons of rates that are given here weren't tested themselves, and neither they nor the methods' agreement should be read as a forecast of whether or where a film grows. Each surface is one small, ideal patch, which is taken to stay as it is. A rate is that of the most reactive site that was found, however scarce, so a face with few such sites can seem as reactive as one with many. Steps, grain boundaries, dirt, later reactions, the precursor's decomposition in the gas and the growth of nuclei are left out, so a ratio of first steps' rates isn't a film's selectivity. This method's transition states missed our check against measurements: r²SCAN+rVV10 put 18 of 19, mostly of small molecules on silicon and metals, lower against the gas than experiments do, and was off by 0.38 eV on average (76% of their mean size, or 3.7 decades in a rate at 250 °C), and rev-vdW-DF2 by 0.30 eV (59%). A second check judged r²SCAN+rVV10's mean errors by pass marks that we fixed beforehand. Its measurements are mostly of small molecules, and its desorptions mostly of weakly bound ones, near 200 K. The 55 free-energy barriers to desorption from metals were 22% off, mostly too high, which passes, but is no better than guessing one value for all (rev-vdW-DF2 was 30% off, mostly too low, and misses). Without Au and Ag r²SCAN+rVV10's error is 32%, which would miss. The 31 on bare oxides and graphite were 18% off, which passes (rev-vdW-DF2 was 29% off, and misses). The 20 prefactors of desorption were 1.5 decades off, mostly too high, which only just passes, but is no better than guessing one value for all. The 16 free-energy barriers to a first reaction on metals were 26% off, mostly too low, which misses (rev-vdW-DF2 was 26% off, mostly too low, and misses). The 14 free-energy barriers to a layer's decomposition on metals were 51% off, mostly too high, which misses, and is no better than guessing one value for all (rev-vdW-DF2 was 50% off, and misses). The worst was four times too high, in a perfect layer that left its fragments no free site, and 3 more layers gave no value. The 10 chances that a precursor reacts at a collision were 4.2 decades off, too high in 8, which misses, and is no better than guessing one value for all (rev-vdW-DF2 was 4.0 decades off, too high in 8, and misses). About half of those references are our estimates from the dose that saturates a face, whereas the calculation is for its best site. The 12 chances that H₂ or CH₄ reacts at a collision with a metal were 1.6 decades off, too high in 12, which passes (rev-vdW-DF2 was 1.0 decades off, too high in 10, and passes). The 43 full layers' densities were 27% off, which misses. On metals the outcome was right for 42 of 43 molecules that react on heating, and 18 of 27 that leave whole, which misses. Another 5 of its slowest cases hadn't ended. No rate was checked for a precursor of Mo, Ru or Hf, on a native oxide, or for any precursor on a layer. The Si₃N₄ slab isn't in its lowest form. The values here count from the slab as it was prepared, unless they say otherwise.", "definitions": "Energies are electronic ones, in eV, with no zero-point term. A binding energy, a top and a reaction energy count from the surface and the molecule apart, and are negative where they lie lower. A reaction's top is its highest saddle, or what stands in for one, and its products may lie higher still. Its barrier is that top above the whole molecule's bound state, as it's given. No barrier was searched between that state and the gas or a path's start, so the desorption barrier is taken as the binding's size. A reaction's values are those of the site where its path was followed, and its product may lie lower at another. A table of the fastest reaction's rates takes each method's own fastest at each temperature. But on a layer each reaction's way in from the gas was followed too, and gives the top where it's the harder step. A layer's loss counts from the intact layer, with any co-reactant apart. It's that of one of the better-held molecules, so a weaker one may go sooner, and the last ones later. A method that has no value for it is given r²SCAN+rVV10's in the fates. Those and the uptakes are a freshly dosed layer's, before any co-reactant. A star marks what is bound to the surface, and ·H a molecule or ligand that has taken up a hydrogen.", "rates": {"about": "Rates are by transition-state theory, from each named method's energies on r²SCAN+rVV10's structures, with a value for each temperature. The spread is the range of the methods' logarithms. rev-vdW-DF2 and optB88-vdW are close kin, so their agreement shows little. Gases are ideal, with their translation, rigid rotation, symmetry number and spin. Calculated vibrations are r²SCAN+rVV10's harmonic ones, of the whole molecule and of the surface's light atoms that it engages. A small imaginary one counts as real, and any under 50 cm⁻¹ is raised to that. Estimated vibrations come from a rule of ours, which turns a gas's rigid motions into soft vibrations and is fitted to calculated ones, so their prefactors are only typical ones. On 919 calculated states, most of them outside that fit, it misses the free energy's thermal part by 12% on average (about 13-fold in a rate at 280 °C), and by far more with bulky ligands, so it's shifted to match a like calculated state where there is one. For a bulky precursor that is bonded or reacting on an insulator's layer, that shift instead comes from fits of ours to how tightly its structure is held, made on about 4,000 calculated states. With each face left out in turn, they miss those states' thermal part by 5% on average (about threefold in a rate at 250 °C). They're less sure in the most crowded states, and at a top that is no saddle. On a conductor's layer the same fits are used, and are less sure, since they were made on insulators. They're corrected there by half of their mean miss on the clean face, for that precursor or else for others. Every site is taken to cover 0.2 nm², to match the calculated one, to ignore its neighbours and to trap each molecule that strikes it while it's empty. Desorption follows from that by detailed balance. “At once” marks a constant over kT/h, about 10¹³ s⁻¹, where this theory fails and no spread is given. A reaction's rate is how fast an unreacted site is converted for good, if that were its only reaction. A product can fall back until its by-product leaves, or until a further step uses it up, which is assumed to take a second. Only the time that a site spends unreacted is counted, so a rate can exceed that step's. A layer's group that leaves as a molecule counts as lost only once it's in the gas. An H atom that splits off an arriving molecule on a metal is assumed not to return. The rate includes the wait for a molecule, so it can't exceed the collisions, and methods that all reach that limit may still differ on the barrier. Tunnelling, other conformers and a weakly bound molecule's free gliding are left out, so the spread isn't the whole error. These are single steps on an ideal face, and not rates of growth.", "celsius": [150, 250, 350], "pressures_Pa": {"precursor": 10, "inhibitor": 100, "co-reactant": 100}}, "surfaces": {"W(110)": {"is": "bare W(110)", "work_function_eV": {"r²SCAN+rVV10": 4.99}}, "Si₃N₄": {"is": "amorphous Si₃N₄ with 4.3 NH₂ and 4.3 NH per nm²", "note": "This is one patch of 1.2 nm² of one glass, whose sites differ from each other and from other patches'. Its top has tetrahedra that share an edge, which may be unusually reactive.", "its_form_here": "These are the values of another form of the surface, 0.02 eV below the prepared one in r²SCAN+rVV10, to which it relaxed once a molecule was taken off.", "slab's_band_edges_from_the_vacuum_eV": {"r²SCAN+rVV10": {"highest_filled": -4.76, "lowest_empty": -0.85}, "HSE06-D3(BJ)": {"highest_filled": -5.39, "lowest_empty": -0.79}}}}, "precursor_on_the_clean_surfaces": {"W(110)": {"cell": "1.13 nm², 64 atoms before the gas, 3×3 k-points and 510 eV", "doubts": ["Some of these results are doubtful; see the notes after them."], "whole_molecule": {"held_by": "4 bonds between its Mo and the face's W and 3 bonds between its N and the face's W", "shortest_distances_Å": {"its Mo to the face's W": 2.62, "its N to the face's W": 2.16}, "its_most_stretched_bond": "Mo–N, by 22%", "bader_charge_of_the_bound_molecule_e": -1.05, "binding_energy_eV": {"r²SCAN+rVV10": -4.86, "rev-vdW-DF2": -4.29, "optB88-vdW": -4.21, "spread": "0.65 eV (13%)"}, "vibrations": "calculated", "desorption": {"log10_prefactor_per_second_at_250_C": 23.0, "log10_rate_constant_per_second": {"r²SCAN+rVV10": [-34.2, -23.3, -15.9], "rev-vdW-DF2": [-27.4, -17.8, -11.2], "optB88-vdW": [-26.4, -16.9, -10.6], "spread": [7.8, 6.4, 5.3]}}}, "fastest_reaction_by_r²SCAN+rVV10_at_250_C": {"equation": "Mo(NMe₂)₄ → C₈H₂₃MoN₄* + H*, by C–H scission", "sort": "scission of one of its C–H bonds", "lengths_at_its_top_Å": {"C–H, parting": 1.44}, "bader_charge_of_the_gas's_atoms_at_its_end_e": -1.88, "barrier_eV": {"r²SCAN+rVV10": 0.47, "rev-vdW-DF2": 0.47, "optB88-vdW": 0.56, "spread": "0.09 eV (19%)"}, "top_eV": {"r²SCAN+rVV10": -4.39, "rev-vdW-DF2": -3.82, "optB88-vdW": -3.64, "spread": "0.75 eV (17%)"}, "reaction_energy_eV": {"r²SCAN+rVV10": -6.15, "rev-vdW-DF2": -5.38, "optB88-vdW": -5.16, "spread": "0.99 eV (16%)"}, "vibrations": "calculated and estimated", "log10_prefactor_per_second_at_250_C": 13.0}, "log10_rate_of_the_fastest_reaction_per_site_per_second": {"r²SCAN+rVV10": [4.2, 4.1, 4.1], "rev-vdW-DF2": [4.2, 4.1, 4.1], "optB88-vdW": [4.2, 4.1, 4.1], "spread": [0.0, 0.0, 0.0]}, "other_reactions": [{"equation": "Mo(NMe₂)₄ → Mo(NMe₂)₃* + NMe₂*", "doubts": ["Some of these results are doubtful; see the notes after them."], "r²SCAN+rVV10": {"reaction_energy_eV": -5.64}, "notes_on_the_results": {"doubts": ["One of its bonds parts where no saddle was located, so its saddle is that of another stage."]}}], "notes_on_the_results": {"doubts": ["The bound molecule has a bond far longer than in the gas (Mo–N, by 22%), so it's only loosely called whole.", "The search for poses also met a reacted state (Mo(NMe₂)₄ → MoC₈H₂₂N₄* + H* + H*) at about -6.9 eV in r²SCAN+rVV10, below the bound molecule and every product on the surface that is given. No path to it is given, so the molecule may be held more firmly than these values and rates suggest."]}}, "Si₃N₄": {"cell": "1.16 nm², 105 atoms before the gas, 1×1 k-points and 510 eV", "doubts": ["Some of these results are doubtful; see the notes after them."], "whole_molecule": {"held_by": "no bond or hydrogen bond, going by distances", "shortest_distances_Å": {"its H to the face's H": 2.0}, "bader_charge_of_the_bound_molecule_e": -0.01, "binding_energy_eV": {"r²SCAN+rVV10": -0.83, "rev-vdW-DF2": -0.71, "optB88-vdW": -1.03, "HSE06-D3(BJ)": -0.99, "ωB97M-V": -0.95, "spread": "0.32 eV (39%)"}, "vibrations": "calculated", "desorption": {"log10_prefactor_per_second_at_250_C": 18.6, "log10_rate_constant_per_second": {"r²SCAN+rVV10": [9.9, 11.6, 12.7], "rev-vdW-DF2": [11.4, 12.8, "at once"], "optB88-vdW": [7.5, 9.7, 11.1], "HSE06-D3(BJ)": [8.0, 10.1, 11.4], "ωB97M-V": [8.5, 10.4, 11.7], "spread": [3.9, 3.1, null]}}}, "fastest_reaction_by_r²SCAN+rVV10_at_250_C": {"equation": "N–H* + Mo(NMe₂)₄ → N–Mo(NMe₂)₃* + HNMe₂", "doubts": ["Some of these results are doubtful; see the notes after them."], "sort": "exchange of its NMe₂ with the face's N–H", "lengths_at_its_top_Å": {"N–H, parting": 1.35, "H–N, forming": 1.24, "Mo–N, forming": 2.47}, "barrier_eV": {"r²SCAN+rVV10": 0.71, "rev-vdW-DF2": 0.74, "optB88-vdW": 0.75, "HSE06-D3(BJ)": 0.79, "ωB97M-V": 0.79, "spread": "0.08 eV (11%)"}, "top_eV": {"r²SCAN+rVV10": -0.12, "rev-vdW-DF2": 0.03, "optB88-vdW": -0.28, "HSE06-D3(BJ)": -0.2, "ωB97M-V": -0.16, "spread": "0.31 eV (258%)"}, "reaction_energy_with_the_by_product_in_the_gas_eV": {"r²SCAN+rVV10": -0.39, "rev-vdW-DF2": -0.31, "optB88-vdW": -0.54, "HSE06-D3(BJ)": -0.61, "ωB97M-V": -0.53, "spread": "0.30 eV (77%)"}, "desorption_barrier_of_the_by_product_eV": {"r²SCAN+rVV10": 0.31, "rev-vdW-DF2": -0.13, "optB88-vdW": 0.04, "HSE06-D3(BJ)": 0.13, "ωB97M-V": 0.17, "spread": "0.44 eV (142%)"}, "vibrations": "calculated", "log10_prefactor_per_second_at_250_C": 11.9, "notes_on_the_results": {"doubts": ["The total spin changes on its way, and that crossing wasn't calculated."]}}, "log10_rate_of_the_fastest_reaction_per_site_per_second": {"r²SCAN+rVV10": [-1.3, -1.6, -1.8], "rev-vdW-DF2": [-3.1, -3.0, -3.0], "optB88-vdW": [0.6, -0.1, -0.5], "HSE06-D3(BJ)": [-0.4, -0.9, -1.1], "ωB97M-V": [-0.8, -1.2, -1.4], "spread": [3.7, 2.9, 2.5]}, "other_reactions": [{"equation": "Mo(NMe₂)₄ → MoC₈H₂₄N₄*, with new covalent bonds, with further changes of bonds", "r²SCAN+rVV10": {"reaction_energy_eV": -1.34}, "notes_on_the_results": {"doubts": ["Bonds other than its own changed too, and the energies include that."]}}], "notes_on_the_results": {"doubts": ["D3's coefficients for Mo switch near these structures, by a step of about 0.11 eV for each such atom, so HSE06-D3(BJ)'s values are less sure."]}}}, "inhibitor_on_the_clean_surfaces": {"W(110)": {"cell": "1.13 nm², 64 atoms before the gas, 3×3 k-points and 540 eV", "whole_molecule": {"held_by": "2 bonds between its O and the face's W and 6 bonds between its C and the face's W", "shortest_distances_Å": {"its O to the face's W": 2.01, "its C to the face's W": 2.2}, "its_most_stretched_bond": "C–O, by 11%", "bader_charge_of_the_bound_molecule_e": -1.36, "binding_energy_eV": {"r²SCAN+rVV10": -3.12, "rev-vdW-DF2": -2.61, "optB88-vdW": -2.42, "spread": "0.70 eV (22%)"}, "vibrations": "calculated", "desorption": {"log10_prefactor_per_second_at_250_C": 20.7, "log10_rate_constant_per_second": {"r²SCAN+rVV10": [-16.9, -9.7, -4.8], "rev-vdW-DF2": [-10.7, -4.7, -0.6], "optB88-vdW": [-8.5, -2.9, 0.9], "spread": [8.4, 6.8, 5.7]}}}, "fastest_reaction_by_r²SCAN+rVV10_at_250_C": {"equation": "Hacac → C₅H₇O₂* + H*, by C–H scission", "doubts": ["Some of these results are doubtful; see the notes after them."], "sort": "scission of one of its C–H bonds", "lengths_at_its_top_Å": {"C–H, parting": 1.46}, "bader_charge_of_the_gas's_atoms_at_its_end_e": -1.91, "barrier_eV": {"r²SCAN+rVV10": 0.19, "rev-vdW-DF2": 0.18, "optB88-vdW": 0.21, "spread": "0.03 eV (16%)"}, "vibrations": "calculated", "log10_prefactor_per_second_at_250_C": 13.2, "notes_on_the_results": {"doubts": ["Its reaction energy is that of a lower form of the product, to which no way was calculated."]}}, "log10_rate_of_the_fastest_reaction_per_site_per_second": {"r²SCAN+rVV10": [5.4, 5.4, 5.3], "rev-vdW-DF2": [5.4, 5.4, 5.3], "optB88-vdW": [5.4, 5.4, 5.3], "spread": [0.0, 0.0, 0.0]}, "other_reactions": [{"equation": "Hacac → acac* + H*, by O–H scission"}]}, "Si₃N₄": {"cell": "1.16 nm², 105 atoms before the gas, 1×1 k-points and 540 eV", "whole_molecule": {"held_by": "2 hydrogen bonds between its O and the face's H", "shortest_distances_Å": {"its O to the face's H": 2.11}, "bader_charge_of_the_bound_molecule_e": 0.0, "binding_energy_eV": {"r²SCAN+rVV10": -0.72, "rev-vdW-DF2": -0.67, "optB88-vdW": -0.85, "HSE06-D3(BJ)": -0.76, "ωB97M-V": -0.76, "spread": "0.18 eV (25%)"}, "vibrations": "calculated", "desorption": {"log10_prefactor_per_second_at_250_C": 17.4, "log10_rate_constant_per_second": {"r²SCAN+rVV10": [10.2, 11.6, 12.5], "rev-vdW-DF2": [10.8, 12.0, 12.9], "optB88-vdW": [8.6, 10.3, 11.4], "HSE06-D3(BJ)": [9.7, 11.2, 12.2], "ωB97M-V": [9.6, 11.1, 12.1], "spread": [2.2, 1.7, 1.5]}}}, "fastest_reaction_by_r²SCAN+rVV10_at_250_C": {"equation": "NH₂* + Hacac → acac* + NH₃ (one of its paths)", "doubts": ["Its top is the highest structure on the lowest way through all that DFT's search calculated, and may be no true saddle.", "Some of these results are doubtful; see the notes after them."], "sort": "condensation of its O–H with the face's N–H group", "lengths_at_its_top_Å": {"O–H, parting": 1.83, "H–N, forming": 1.02, "Si–O, forming": 1.73}, "barrier_eV": {"r²SCAN+rVV10": 1.0, "rev-vdW-DF2": 1.08, "optB88-vdW": 1.03, "HSE06-D3(BJ)": 1.06, "ωB97M-V": 0.92, "spread": "0.16 eV (16%)"}, "reaction_energy_with_the_by_product_in_the_gas_eV": {"r²SCAN+rVV10": -0.43, "rev-vdW-DF2": -0.37, "optB88-vdW": -0.56, "HSE06-D3(BJ)": -0.5, "ωB97M-V": -0.58, "spread": "0.21 eV (49%)"}, "vibrations": "calculated", "log10_prefactor_per_second_at_250_C": 11.9, "notes_on_the_results": {"doubts": ["An approximate top stands in for its transition state, so its rate is rough."]}}, "log10_rate_of_the_fastest_reaction_per_site_per_second": {"r²SCAN+rVV10": [-5.2, -4.3, -3.7], "rev-vdW-DF2": [-6.7, -5.5, -4.7], "optB88-vdW": [-4.1, -3.4, -2.9], "HSE06-D3(BJ)": [-5.5, -4.5, -3.8], "ωB97M-V": [-3.7, -3.1, -2.6], "spread": [3.0, 2.4, 2.1]}, "other_reactions": [{"equation": "Hacac → acac* + H*, by O–H scission, opening one of the face's Si–N bonds", "notes_on_the_results": {"doubts": ["At 250 °C its product mostly falls back."]}}, {"equation": "NH₂* + Hacac → acac* + NH₃ (one of its paths)", "r²SCAN+rVV10": {"reaction_energy_with_the_by_product_in_the_gas_eV": -0.04, "the_same_with_the_product_settled_to_a_lower_form_which_the_rates_do_not_use_eV": -0.2}}]}}, "inhibitor_layers": {"W(110)": {"form": "a layer of C₅H₇O₂ from Hacac, held by C–W and O–W bonds (Hacac → C₅H₇O₂* + ½ H₂)", "molecules_in_the_cell": 4, "molecules_per_nm2": 2.7, "height_Å": 4.1, "bonds_to_the_face": {"C–W": {"for_each_molecule": 4.0, "mean_Å": 2.34}, "O–W": {"for_each_molecule": 4.5, "mean_Å": 2.16}}, "share_of_the_face_hidden_from_above": 0.91, "widest_opening_from_above_Å": 1.3, "widest_opening_with_one_missing_Å": 5.1, "energy_of_adding_the_first_eV": {"r²SCAN+rVV10": -3.42, "rev-vdW-DF2": -3.03, "optB88-vdW": -3.04, "spread": "0.39 eV (11%)"}, "loss_by_H₂": {"equation": "C₅H₇O₂* + H₂ → Hacac + H*", "doubts": ["Some of these results are doubtful; see the notes after them."], "top_eV": {"r²SCAN+rVV10": 0.43, "rev-vdW-DF2": 0.52, "optB88-vdW": 0.63, "spread": "0.20 eV (47%)"}, "note": "In r²SCAN+rVV10 its top is crossed far faster than this, and the rate is set by the escape of what leaves.", "reaction_energy_with_the_by_product_adsorbed_eV": {"r²SCAN+rVV10": -0.29, "rev-vdW-DF2": -0.16, "optB88-vdW": -0.09, "spread": "0.20 eV (69%)"}, "reaction_energy_with_the_by_product_in_the_gas_eV": {"r²SCAN+rVV10": 2.28, "rev-vdW-DF2": 2.05, "optB88-vdW": 2.12, "spread": "0.23 eV (10%)"}, "vibrations": "calculated", "log10_rate_per_molecule_per_second": {"r²SCAN+rVV10": [-22.6, -14.3, -8.9], "rev-vdW-DF2": [-17.8, -10.5, -6.6], "optB88-vdW": [-17.8, -10.8, -7.1], "spread": [4.8, 3.8, 2.3]}, "notes_on_the_results": {"doubts": ["Its path passes through a minimum at -1.24 eV in r²SCAN+rVV10, and its rate includes the wait there, with another state's vibrations standing in for that minimum's.", "The layer is crowded, in that its weakest molecule gains 0.5 eV less than a lone one in r²SCAN+rVV10. Any one molecule's loss can relieve that, so a fast loss may only thin the layer."]}}}, "Si₃N₄": {"form": "a layer of C₅H₇O₂ from Hacac, held by O–Si bonds, in place of some of the face's NH₂ (Hacac + NH₂* → C₅H₇O₂* + NH₃)", "molecules_in_the_cell": 4, "molecules_per_nm2": 3.4, "height_Å": 4.0, "bonds_to_the_face": {"O–Si": {"for_each_molecule": 1.0, "mean_Å": 1.68}}, "hydrogen_bonds": {"the face's N–H to its O": {"for_each_molecule": 1.0, "mean_Å": 2.02}}, "share_of_the_face_hidden_from_above": 0.93, "widest_opening_from_above_Å": 1.2, "widest_opening_with_one_missing_Å": 3.9, "face's_protons_left_in_the_cell": {"N–H": 7}, "energy_of_adding_the_first_eV": {"r²SCAN+rVV10": -0.43, "rev-vdW-DF2": -0.37, "optB88-vdW": -0.56, "HSE06-D3(BJ)": -0.5, "ωB97M-V": -0.58, "spread": "0.21 eV (49%)"}, "notes_on_the_results": {"doubts": ["By r²SCAN+rVV10 this form wouldn't be taken up in 100 s at 100 Pa and then stay for a second, between 100 and 300 °C, so the layer may not form."]}}}, "precursor_on_a_full_layer": {"W(110)": {"cell": "1.48 nm², with 140 atoms in the slab and its layer, 2×2 k-points and a cutoff of 540 eV", "whole_molecule": {"held_by": "no bond or hydrogen bond, going by distances", "shortest_distances_Å": {"its N to an inhibitor's H": 2.51}, "height_of_its_Mo_above_the_undisturbed_layer's_highest_heavy_atom_Å": 3.9, "bader_charge_of_the_bound_molecule_e": 0.21, "binding_energy_eV": {"r²SCAN+rVV10": -0.73, "rev-vdW-DF2": -0.65, "optB88-vdW": -0.89, "spread": "0.24 eV (33%)"}, "vibrations": "estimated", "desorption": {"log10_prefactor_per_second_at_250_C": 18.6, "log10_rate_constant_per_second": {"r²SCAN+rVV10": [11.2, 12.7, "at once"], "rev-vdW-DF2": [12.2, "at once", "at once"], "optB88-vdW": [9.4, 11.2, 12.4], "spread": [2.8, null, null]}}}, "fastest_reaction_by_r²SCAN+rVV10_at_250_C": {"equation": "Mo(NMe₂)₄ → C₈H₂₃MoN₄* + H*, by C–H scission", "doubts": ["Some of these results are doubtful; see the notes after them."], "sort": "scission of one of its C–H bonds", "lengths_at_its_top_Å": {"C–H, parting": 1.64}, "barrier_eV": {"r²SCAN+rVV10": 1.73, "rev-vdW-DF2": 1.82, "optB88-vdW": 1.84, "spread": "0.11 eV (6%)"}, "top_eV": {"r²SCAN+rVV10": 0.99, "rev-vdW-DF2": 1.17, "optB88-vdW": 0.95, "spread": "0.22 eV (22%)"}, "reaction_energy_eV": {"r²SCAN+rVV10": -0.21, "rev-vdW-DF2": 0.01, "optB88-vdW": -0.24, "spread": "0.25 eV (119%)"}, "vibrations": "estimated", "log10_prefactor_per_second_at_250_C": 11.8, "notes_on_the_results": {"doubts": ["Its product has a MoC₈H₂₃N₄ with no bond to the face or the layer. Whether that would stay wasn't calculated."]}}, "log10_rate_of_the_fastest_reaction_per_site_per_second": {"r²SCAN+rVV10": [-13.9, -11.8, -10.4], "rev-vdW-DF2": [-16.0, -13.5, -11.8], "optB88-vdW": [-13.3, -11.4, -10.0], "spread": [2.7, 2.1, 1.8]}}, "Si₃N₄": "It isn't given here, since this layer isn't shown to stay at any of these temperatures, by any of the methods."}, "precursor_on_a_layer_with_one_molecule_missing": {"W(110)": {"cell": "1.48 nm², with 126 atoms in the slab and its layer, 2×2 k-points and a cutoff of 540 eV", "doubts": ["Some of these results are doubtful; see the notes after them."], "whole_molecule": {"held_by": "no bond or hydrogen bond, going by distances", "shortest_distances_Å": {"its H to the face's W": 2.34}, "height_of_its_Mo_above_the_undisturbed_layer's_highest_heavy_atom_Å": 2.5, "bader_charge_of_the_bound_molecule_e": 0.27, "binding_energy_eV": {"r²SCAN+rVV10": -1.14, "rev-vdW-DF2": -1.0, "optB88-vdW": -1.26, "spread": "0.26 eV (23%)"}, "vibrations": "estimated", "desorption": {"log10_prefactor_per_second_at_250_C": 18.6, "log10_rate_constant_per_second": {"r²SCAN+rVV10": [6.4, 8.8, 10.3], "rev-vdW-DF2": [8.0, 10.1, 11.4], "optB88-vdW": [4.9, 7.6, 9.3], "spread": [3.1, 2.5, 2.1]}}}, "fastest_reaction_by_r²SCAN+rVV10_at_250_C": {"equation": "Mo(NMe₂)₄ → C₈H₂₃MoN₄* + H*, by C–H scission", "doubts": ["Some of these results are doubtful; see the notes after them."], "sort": "scission of one of its C–H bonds", "lengths_at_its_top_Å": {"C–H, parting": 1.53}, "barrier_eV": {"r²SCAN+rVV10": 0.65, "rev-vdW-DF2": 0.65, "optB88-vdW": 0.72, "spread": "0.07 eV (11%)"}, "top_eV": {"r²SCAN+rVV10": -0.49, "rev-vdW-DF2": -0.35, "optB88-vdW": -0.54, "spread": "0.19 eV (39%)"}, "reaction_energy_eV": {"r²SCAN+rVV10": -1.85, "rev-vdW-DF2": -1.38, "optB88-vdW": -1.51, "spread": "0.47 eV (25%)"}, "vibrations": "estimated", "log10_prefactor_per_second_at_250_C": 13.6, "notes_on_the_results": {"doubts": ["By r²SCAN+rVV10 at 250 °C its H could return within a second, so its rate holds only if that H is carried off.", "Its saddle wasn't followed down to the reactants and the products."]}}, "log10_rate_of_the_fastest_reaction_per_site_per_second": {"r²SCAN+rVV10": [4.2, 3.8, 3.2], "rev-vdW-DF2": [3.6, 2.8, 2.2], "optB88-vdW": [4.2, 4.0, 3.6], "spread": [0.6, 1.2, 1.4]}, "notes_on_the_results": {"doubts": ["The whole precursor also has a lower state between the inhibitors. In r²SCAN+rVV10 it lies at -1.36 eV from the gas, and a held structure on that way in at +0.07. The rates don't wait in it, and so may be too high where it's cool."]}}, "Si₃N₄": "It isn't given here, since this layer isn't shown to stay at any of these temperatures, by any of the methods."}, "comparison": {"about": "These are calculated steps on ideal slabs, and no forecast of whether or where a film grows, even where the methods agree. A rule that we built on such steps called 22 of 50 published cases of selective deposition rightly (44%), where always saying “no selectivity” gets 25. What follows comes from the same states as the rates above. The precursor's uptake is how often an empty site gains it for at least a second. Where the bound molecule stays that long, every collision is assumed to count, less any that a calculated saddle before that state turns back. Otherwise it's the collisions times the chance of its likeliest reaction that leaves its central atom there. It has a range where a product can fall back or carry that atom off, or where the whole molecule, if it ignored its neighbours, would fill most sites but leaves within a second, as the further step that uses that state up takes a second or no time. Where r²SCAN+rVV10 has a by-product leave within that second, its calculated exit is the further step, and gives no range. By our own criterion the inhibitor stays where a lone molecule takes the layer's form within 100 s at 100 Pa, and then can't return to the gas within a second. A form that loses an H to a metal, or an acidic one to a bare metallic nitride's N or a metal's adsorbed O (whose hop to the metal is assumed), stays instead unless it's over 0.2 eV uphill in free energy, with that H adsorbed or gone as H₂ at 0.1 Pa, and always where we lack the H's energy. The layer is then taken to be complete, unless heat removes one of its molecules, or takes one over the top of a scission on a metal (other than a β hydrogen's), within a second, which may only thin it, and the precursor then has no rate. Nor has it where a form that wouldn't last crosses such a top, or loses one of two fragments other than H, sooner than it returns to the gas. Otherwise, where no form stays the surface is taken to be clean, though a few molecules may still break there, and where only another form does, whose layer wasn't calculated, the precursor has no rate. A layer is full by our own cut-off on what a further molecule gains, and a missing molecule's site is as it was before the inhibitor came. Further bonds, cross-links and reactions of a molecule's leftover ligands are left out, and only a few sorts of loss were searched. A form that has given off a by-product is assumed not to return, though on a hydroxylated oxide it might, by taking a neighbouring OH's proton.", "the_inhibitor's_fate": {"W(110)": {"note": "These leave out its decomposition, which has no calculated rate.", "r²SCAN+rVV10": ["stays unless it decomposes", "stays unless it decomposes", "stays unless it decomposes"], "rev-vdW-DF2": ["stays unless it decomposes", "stays unless it decomposes", "stays unless it decomposes"], "optB88-vdW": ["stays unless it decomposes", "stays unless it decomposes", "stays unless it decomposes"]}, "Si₃N₄": {"r²SCAN+rVV10": ["reacts too slowly to stay", "reacts too slowly to stay", "reacts too slowly to stay"], "rev-vdW-DF2": ["reacts too slowly to stay", "reacts too slowly to stay", "reacts too slowly to stay"], "optB88-vdW": ["reacts too slowly to stay", "reacts too slowly to stay", "reacts too slowly to stay"], "HSE06-D3(BJ)": ["reacts too slowly to stay", "reacts too slowly to stay", "reacts too slowly to stay"], "ωB97M-V": ["reacts too slowly to stay", "reacts too slowly to stay", "reacts too slowly to stay"]}}, "log10_of_the_precursor's_uptake_on_W(110)_over_that_on_Si₃N₄": {"without the inhibitor": {"r²SCAN+rVV10": [5.5, 5.7, 5.9], "rev-vdW-DF2": [7.3, 7.2, 7.1], "optB88-vdW": [3.6, 4.2, 4.6], "spread": [3.7, 3.0, 2.5]}}, "at_250_C": {"the inhibitor": "By r²SCAN+rVV10, on W(110) the inhibitor stays unless it decomposes, and on Si₃N₄ it reacts too slowly to stay. On W(110) the layer's form comes from scission of its O–H bond, but a lone molecule mostly reacts by scission of one of its C–H bonds, from which no way to that form was calculated. On W(110) no rate is given for the layer's loss by heat. On Si₃N₄ the inhibitor would react in about 10^4.3 s, so a longer dose or a slightly lower barrier would leave some of it. On Si₃N₄ the inhibitor's own barrier is rough, as its top is no saddle.", "without the inhibitor": "By r²SCAN+rVV10, on W(110) the precursor binds by 4.9 eV and stays, and is assumed to be taken up at every collision, which is an upper limit, as any barrier on its way in is left out. On W(110) its bound state already has a bond far longer than in the gas, and so is partly reacted. On Si₃N₄ the precursor is taken up by reacting (N–H* + Mo(NMe₂)₄ → N–Mo(NMe₂)₃* + HNMe₂), at about 10^-2 s⁻¹. Its calculated uptake is at least tenfold faster on W(110) by all 3 methods."}}, "run_times": {"about": "Measured hours of all the calculations that this pair draws on, most of which other records share. A card is a GPU.", "programs": ["dft", "dft", "PET-MAD-S 1.6.0", "simple-dftd3 1.7"], "r²SCAN+rVV10": {"core_hours": 1375.24, "card_hours": 0.22}, "rev-vdW-DF2": {"core_hours": 169.09}, "optB88-vdW": {"core_hours": 174.88}, "HSE06-D3(BJ)": {"core_hours": 2.23, "card_hours": 0.17}, "ωB97M-V": {"core_hours": 8.25, "card_hours": 0.33}, "searches, and other runs": {"core_hours": 484.22, "card_hours": 0.25}}}